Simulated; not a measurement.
{"formula": "Ca2MgScSe4", "space_group": "P2/m", "property": "orbital make-up of the electronic states", "method": {"name": "r²SCAN, with Löwdin's projections of the states", "program": "our DFT code", "known_error": "In our tests on 61 crystals, our DFT code and VASP agreed within 0.05 eV on a centre and 1 point on a share nine times in ten, but another choice of orbitals often changes a share by 10 to 60% of itself, and typically moves a centre by 0.1 eV, or by 0.3 for an early metal's d and 0.7 for a metal's p."}, "notes": ["Our DFT code projects the states on free atoms' orbitals, made orthogonal by Löwdin's method, and our own script averages over energy, so counts and shares are approximate.", "A shell's centre is the mean energy of the middle 80% of its filled states, over all its element's atoms, and its marks are the means around their 10% and 90% points. Its count includes its share of the bonds, so a formally empty shell has one too.", "Energies are from the Fermi level, and states are counted down to −17 eV. A shell may have gaps between its marks, so its centre is a mean and needn't be a level. Weight in a distant band can pull a mark far out, and the centre too.", "Densities of states are of both spins, and are converged to about 5%, except beside narrow peaks and in dips. Those at the Fermi level are averaged over about 0.1 eV, so beside a steep edge they take in its tail.", "The rest of the states lies in shells that aren't named, such as most elements' outer s, or in no orbital, as between the atoms. Most metals' empty p shells aren't projected on, so their neighbours' counts and shares take in part of that weight.", "The empty d shell of Ca is projected on for the shares, and not for the counts.", "The d shells of Ca and Sc are wide enough to take in part of the neighbours' states, so their weight in the filled states and at the Fermi level can be too high.", "These states are calculated without spin–orbit coupling, which would split Se 4p."], "values": {"filled_shells": {"Sc 3d": {"electrons_per_atom": 1.8, "centre_eV": -3.33, "lower_mark_eV": null, "upper_mark_eV": -0.1}, "Se 4p": {"electrons_per_atom": 5.2, "centre_eV": -4.68, "lower_mark_eV": -6.1, "upper_mark_eV": -3.6}}, "states_at_the_fermi_level_per_eV_per_atom": 0.34, "mean_states_per_eV_per_atom_in_ranges_from_the_fermi_level": {"−1.5 to 0 eV": 0.084, "−0.3 to 0 eV": 0.26, "0 to 0.3 eV": 0.44, "0 to 1.5 eV": 0.62}, "shares_at_the_fermi_level_percent": {"Sc 3d": 65, "Ca 3d": 21, "Se 4p": 5, "the rest": 9}, "states_at_the_fermi_level_per_eV_per_atom_of_its_element": {"Ca 3d": 0.28, "Sc 3d": 1.76, "Se 4p": 0.034}}, "structure": {"cell": {"a": 6.982, "b": 3.997, "c": 6.988, "beta": 109.37}, "sites": [["Ca", "1a", 0, 0, 0], ["Ca", "1f", 0, 0.5, 0.5], ["Mg", "1e", 0.5, 0.5, 0], ["Sc", "1g", 0.5, 0, 0.5], ["Se", "2m", 0.2718, 0, 0.7578], ["Se", "2n", 0.2686, 0.5, 0.2557]], "relaxed_in": "r²SCAN", "starting_structure": "a calculated one from the Alexandria database"}, "ground_state": {"method": "r²SCAN", "program": "our DFT code", "energy_above_hull_meV_per_atom": 59, "magnetic_order": "none"}, "notes_on_the_results": {"notes": ["Part of Sc 3d lies far down, among the s bands, which pull its lower mark down to −9.1 eV, so that isn't given as a value.", "Within 1.5 eV of the Fermi level the density of states, per eV and atom and averaged over about 0.1 eV, is highest (1.17) at +1.45 eV. Unaveraged, it is under 0.002, as in a gap or a very light band, from about −2.78 to −0.78 eV."]}, "run_times": {"this_property": ["Our DFT code, r²SCAN single point with density of states, 2 runs (8 atoms, 324 k-points, 1,700-point k-mesh for the density of states): 31 to 35 s each on 16 vCPUs (AMD EPYC).", "Of these, the runs added for the analysis of the shells (methods run: r²SCAN) used 8.3 vCPU-minutes.", "Of these, the runs added for the analysis of the Fermi level (methods run: r²SCAN) used 9.3 vCPU-minutes.", "A calculation may also rest on runs that weren't added for it."]}}